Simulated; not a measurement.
{"material": "Pm-3m TiTc(100) on Fm-3m HoS(100)", "family": "joints between two conductors", "design": {"substrate": "HoS", "film": "TiTc", "fit": 1}, "method": "One abrupt interface between two stoichiometric slabs in vacuum, at 0 K, with the film strained to the substrate. Indices are on the axes of each space group's standard setting. Each crystal was relaxed beforehand in r²SCAN+rVV10 in VASP. The learned potential PET-MAD ranked its faces and endings, and with D3 chose the arrangement, and but for magnetic metals and some other magnets set the film's thinning and inner displacements and each slab's far face, which DFT holds as they are. r²SCAN+rVV10 in our DFT code (PAW, 480 eV, dipole correction) relaxed up to 6 Å on each side of the interface, and the same atoms of each slab alone, for up to three pairs of endings. The values are those of the pair with the highest work of separation less the cost of its two cuts, which is the potential's less what the bare slabs gain in DFT.", "check_against_measurements": {"summary": "The works were compared with published values for 30 pairs. The 6 pairs of solid elements, whose values rest on estimated surface energies, were 0.27 J/m² off (root mean square), but the 24 of a metal on a carbide, nitride or boride, mostly measured as liquid drops and then raised by 28% (the median by which the solid metals' calculated surface energies exceed their liquids' measured surface tensions), were 1.3 J/m² too high on average, and their differences hardly beat predicting none (1.15 against 1.26 J/m²). The work functions of 41 faces, nearly all of elements, were 0.31 eV off, and 0.11 eV too low on average. Works between other compounds, and the distance, are unchecked. About a fifth of the library was added after this comparison: most of its magnets, ordered alloys and semimetals, every crystal of over 24 atoms, and those with Pr, Nd or a noble gas.", "properties": {"work of separation": {"bar": "missed, with an error in a change of 1.18 J/m², against a bar of 0.45 and 1.44 for predicting no change", "least_change_taken_as_resolved": "1.45 J/m²"}, "contact potential": {"bar": "missed, with an error in a change of 0.41 eV, against a bar of 0.30 and 0.82 for predicting no change", "least_change_taken_as_resolved": "0.45 eV"}}}, "warnings": ["The 4f electrons of Ho are held in the core, as for a trivalent atom, by pslibrary's PAW files with an added f projector that was set by agreement with VASP.", "Nothing tests how far the two crystals would react in time, or whether this interface could be grown. Other faces, endings or oxygen contents can give very different values."], "caution": "Some of these results are doubtful; see the notes after them.", "substrate": {"formula": "HoS", "space_group": "Fm-3m", "lattice_lengths_A": [5.457, 5.457, 5.457], "face": "(100)", "cells_in_the_ending": 1, "outer_planes_before_relaxing": "HoS, HoS at 2.7 Å", "on_the_relaxed_bare_face": "each element's outermost atom lies at a depth of 0.0 Å for S and 0.3 Å for Ho", "bare_work_function_eV": 2.33}, "film": {"formula": "TiTc", "space_group": "Pm-3m", "lattice_lengths_A": [3.088, 3.088, 3.088], "face": "(100)", "cells_in_the_ending": 1, "outer_planes_before_relaxing": "Tc, Ti at 1.5 Å", "on_the_relaxed_bare_face": "each element's outermost atom lies at a depth of 0.0 Å for Tc and 1.6 Å for Ti", "note": "The lattice lengths are the unstrained crystal's, and the bare levels the strained film's.", "bare_work_function_eV": 4.26}, "fit": "8 cells of TiTc(100) on 5 of HoS(100), with [01-1] along [01-3], in 74.5 Å² and 114 atoms; the film is strained by −1.2% and −1.2% in the plane and +1.1% along its normal", "values": {"work_of_separation_J_per_m2": 2.47, "shortest_distance_across_A": 2.41, "contact_potential_eV": 1.94}, "standard_errors": {}, "definitions": {"work_of_separation_J_per_m2": "The energy to part the interface into two relaxed slabs, with the film still strained.", "shortest_distance_across_A": "The shortest distance between an atom of the substrate and one of the film.", "contact_potential_eV": "The film's work function less the substrate's, on the bare faces that join."}, "search": ["the learned potential PET-MAD, with D3's dispersion, relaxed 32 placings of 2 pairs of endings, and has a work of separation of 2.54 J/m² for this one", "HoS ends, before relaxing and in one cell of its face, in HoS, HoS at 2.7 Å", "TiTc ends, before relaxing and in one cell of its face, in Tc, Ti at 1.5 Å", "the potential has no spin, and was given Y in place of Ho"], "other_endings": ["in the same DFT with TiTc ending in Ti, Tc at 1.5 Å, which ranks 1.39 J/m² behind: contact potential +1.09 eV and work of separation 1.40 J/m², with a bare work function of 3.42 eV for TiTc and Ti–S nearest across (its joined cell's furthest atom, of Ti, moved 0.46 Å)"], "bonding": "shortest distance across 2.41 Å (Tc–S, the film's atom first); contacts within 1.17 times their covalent radii and 0.7 Å of both atoms' shortest: Tc–S 9.4 per nm² at 2.41–2.70 Å, Tc–Ho 14.8 per nm² at 2.74–3.21 Å, Ti–Ho 2.7 per nm² at 3.44–3.47 Å", "structure": {"cell_A": [[3.859, 7.718, 0.0], [-7.718, 3.859, 0.0], [0.0, 0.0, 38.4]], "symbols": "Ho S Ho S Ho S Ho S Ho S Ho S Ho S Ho S Ho S Ho S Ho S Ho S Ho S Ho S Ho S Ho S Ho S Ho S Ho S Ho S Ho S Ho S Ho S Ho S Ho S Ti Tc Ti Tc Ti Tc Ti Tc Ti Tc Ti Tc Ti Tc Ti Tc Ti Tc Ti Tc Ti Tc Ti Tc Ti Tc Ti Tc Ti Tc Ti Tc Ti Tc Ti Tc Ti Tc Ti Tc Ti Tc Ti Tc Ti Tc Ti Tc Ti Tc Ti Tc Ti Tc Ti Tc Ti Tc Ti Tc Ti Tc Ti Tc", "substrate_atoms": 50, "positions_from_the_learned_potential_A": [[-3.86, 3.86, 7.4], [-1.93, 5.79, 7.08], [-1.93, 5.79, 9.96], [-3.86, 3.86, 10.03], [-3.86, 3.86, 12.75], [-1.93, 5.79, 12.75], [-1.94, 5.79, 15.53], [-3.85, 3.86, 15.53], [-3.85, 3.85, 18.42], [-1.97, 5.78, 18.31], [-3.86, 7.72, 7.4], [-1.93, 9.65, 7.08], [-1.93, 9.65, 9.96], [-3.86, 7.72, 10.03], [-3.86, 7.72, 12.75], [-1.93, 9.65, 12.75], [-1.91, 9.65, 15.52], [-3.85, 7.73, 15.53], [-3.92, 7.76, 18.37], [-1.9, 9.66, 18.25], [-0.0, 0.0, 7.4], [-5.79, 5.79, 7.08], [-5.79, 5.79, 9.96], [-0.0, 0.0, 10.03], [0.0, 0.0, 12.75], [-5.79, 5.79, 12.75], [-5.79, 5.8, 15.47], [-3.85, 11.57, 15.55], [-7.62, 3.93, 18.57], [-5.76, 5.83, 18.11], [-0.0, 3.86, 7.4], [1.93, 5.79, 7.08], [1.93, 5.79, 9.96], [-0.0, 3.86, 10.03], [-0.0, 3.86, 12.75], [1.93, 5.79, 12.75], [1.93, 5.79, 15.52], [-0.01, 3.87, 15.56], [-0.06, 3.76, 18.61], [1.93, 5.8, 18.34], [-0.0, 7.72, 7.4], [-1.93, 1.93, 7.08], [-1.93, 1.93, 9.96], [-0.0, 7.72, 10.03], [-0.0, 7.72, 12.75], [-1.93, 1.93, 12.75], [-1.92, 1.92, 15.48], [-0.0, 7.71, 15.52], [0.03, 7.66, 18.35], [-1.94, 1.86, 18.14], [-2.29, 9.09, 31.32], [-0.36, 8.13, 30.01], [-2.29, 9.09, 28.38], [-0.36, 8.13, 26.86], [-2.3, 9.1, 25.35], [-0.35, 8.16, 23.81], [-2.41, 9.1, 22.41], [-0.64, 8.45, 20.86], [-4.22, 5.23, 31.32], [-2.29, 4.27, 30.01], [-4.22, 5.24, 28.38], [-2.29, 4.27, 26.86], [-4.23, 5.23, 25.29], [-2.28, 4.26, 23.74], [-4.26, 5.17, 22.16], [-2.2, 4.51, 20.66], [-1.32, 6.2, 31.32], [0.6, 5.23, 30.01], [-1.33, 6.2, 28.38], [0.6, 5.23, 26.86], [-1.33, 6.19, 25.35], [0.63, 5.22, 23.73], [-1.25, 6.2, 22.4], [0.79, 5.56, 20.64], [1.57, 7.16, 31.32], [-4.22, 10.06, 30.01], [1.57, 7.17, 28.38], [-4.22, 10.06, 26.86], [1.57, 7.17, 25.31], [-4.25, 10.06, 23.74], [1.54, 7.25, 22.23], [-4.43, 9.81, 20.62], [-3.25, 2.34, 31.32], [-1.32, 1.38, 30.01], [-3.26, 2.34, 28.38], [-1.33, 1.37, 26.86], [-3.25, 2.35, 25.31], [-1.3, 1.4, 23.7], [-3.21, 2.43, 22.25], [-1.57, 1.53, 20.56], [-0.36, 3.31, 31.32], [-6.15, 6.2, 30.01], [-0.36, 3.31, 28.38], [-6.15, 6.2, 26.86], [-0.35, 3.3, 25.27], [-6.16, 6.18, 23.67], [-0.3, 3.33, 22.04], [-6.0, 6.05, 20.54], [-5.18, 8.13, 31.32], [-3.25, 7.16, 30.01], [-5.19, 8.13, 28.38], [-3.26, 7.16, 26.86], [-5.2, 8.12, 25.29], [-3.27, 7.13, 23.78], [-5.15, 8.04, 22.14], [-2.81, 6.93, 20.72], [-7.11, 4.27, 31.32], [-5.18, 3.31, 30.01], [-7.12, 4.27, 28.38], [-5.19, 3.3, 26.86], [-7.12, 4.28, 25.27], [-5.21, 3.33, 23.74], [-7.2, 4.27, 22.04], [-5.35, 2.99, 20.64]], "relaxed_positions_A": [[-3.86, 3.86, 7.4], [-1.93, 5.79, 7.08], [-1.93, 5.79, 9.96], [-3.86, 3.86, 10.03], [-3.86, 3.86, 12.75], [-1.93, 5.79, 12.75], [-1.93, 5.81, 15.56], [-3.85, 3.87, 15.45], [-3.85, 3.89, 18.2], [-1.99, 5.81, 18.33], [-3.86, 7.72, 7.4], [-1.93, 9.65, 7.08], [-1.93, 9.65, 9.96], [-3.86, 7.72, 10.03], [-3.86, 7.72, 12.75], [-1.93, 9.65, 12.75], [-1.92, 9.65, 15.52], [-3.86, 7.73, 15.47], [-3.91, 7.8, 18.21], [-1.86, 9.67, 18.19], [-0.0, 0.0, 7.4], [-5.79, 5.79, 7.08], [-5.79, 5.79, 9.96], [-0.0, 0.0, 10.03], [0.0, 0.0, 12.75], [-5.79, 5.79, 12.75], [-5.79, 5.8, 15.47], [-3.85, 11.58, 15.53], [-7.59, 3.94, 18.49], [-5.75, 5.86, 18.08], [-0.0, 3.86, 7.4], [1.93, 5.79, 7.08], [1.93, 5.79, 9.96], [-0.0, 3.86, 10.03], [0.0, 3.86, 12.75], [1.93, 5.79, 12.75], [1.92, 5.8, 15.56], [-0.01, 3.87, 15.54], [-0.11, 3.77, 18.52], [1.94, 5.8, 18.34], [-0.0, 7.72, 7.4], [-1.93, 1.93, 7.08], [-1.93, 1.93, 9.96], [-0.0, 7.72, 10.03], [0.0, 7.72, 12.75], [-1.93, 1.93, 12.75], [-1.93, 1.93, 15.49], [-0.0, 7.72, 15.48], [0.05, 7.67, 18.23], [-1.94, 1.85, 18.11], [-2.28, 9.07, 31.24], [-0.36, 8.11, 29.92], [-2.29, 9.08, 28.29], [-0.36, 8.11, 26.78], [-2.29, 9.08, 25.24], [-0.36, 8.13, 23.67], [-2.4, 9.11, 22.26], [-0.61, 8.29, 20.82], [-4.21, 5.22, 31.24], [-2.29, 4.25, 29.92], [-4.22, 5.22, 28.29], [-2.29, 4.25, 26.78], [-4.24, 5.21, 25.2], [-2.28, 4.24, 23.65], [-4.28, 5.15, 22.05], [-2.29, 4.47, 20.52], [-1.32, 6.18, 31.24], [0.61, 5.22, 29.92], [-1.32, 6.18, 28.29], [0.6, 5.21, 26.78], [-1.32, 6.16, 25.24], [0.63, 5.2, 23.64], [-1.28, 6.12, 22.26], [0.73, 5.53, 20.53], [1.57, 7.14, 31.24], [-4.22, 10.04, 29.92], [1.57, 7.15, 28.29], [-4.22, 10.04, 26.78], [1.57, 7.15, 25.22], [-4.25, 10.04, 23.65], [1.57, 7.17, 22.13], [-4.38, 9.8, 20.51], [-3.25, 2.32, 31.24], [-1.32, 1.36, 29.92], [-3.25, 2.32, 28.29], [-1.32, 1.36, 26.78], [-3.24, 2.32, 25.22], [-1.3, 1.37, 23.62], [-3.17, 2.39, 22.16], [-1.51, 1.47, 20.48], [-0.36, 3.29, 31.24], [-6.14, 6.18, 29.92], [-0.36, 3.29, 28.29], [-6.15, 6.18, 26.78], [-0.35, 3.27, 25.18], [-6.16, 6.16, 23.59], [-0.31, 3.3, 21.93], [-6.06, 6.09, 20.47], [-5.18, 8.11, 31.24], [-3.25, 7.14, 29.92], [-5.18, 8.11, 28.29], [-3.25, 7.14, 26.78], [-5.19, 8.1, 25.2], [-3.27, 7.11, 23.66], [-5.16, 8.03, 22.05], [-2.84, 6.99, 20.61], [-7.11, 4.25, 31.24], [-5.18, 3.29, 29.92], [-7.11, 4.25, 28.29], [-5.18, 3.28, 26.78], [-7.11, 4.26, 25.17], [-5.2, 3.29, 23.63], [-7.16, 4.25, 21.91], [-5.23, 2.88, 20.45]], "largest_force_eV_per_A": 0.055}, "notes_on_the_results": {"known_limit": "Where our DFT code holds a lanthanide's 4f shell in the core, it uses pslibrary's PAW files with an added f projector. That projector was set by agreement with VASP, so a repeat in VASP isn't wholly independent. "}, "run_times": ["structure search with the learned potential PET-MAD and D3 (114 atoms): 140 s on 16 vCPUs (Intel Xeon).", "r²SCAN+rVV10 relaxation of a slab in our DFT code, 5 runs (50 to 114 atoms): 46 to 394 s each on 16 vCPUs (AMD EPYC, Intel Xeon).", "r²SCAN+rVV10 single point of a slab in our DFT code, 5 runs (50 to 114 atoms): 42 to 539 s each on 16 vCPUs (AMD EPYC, Intel Xeon)."]}